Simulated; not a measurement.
{"material": "amorphous SiO₂/largely crystalline HfO₂ with an oxide layer of 75% Lu and 25% Sc", "family": "dipole layers between amorphous silica and largely crystalline hafnia", "design": {"dopant": "Sc", "codopant": "Lu", "share": 75}, "added_cations_1e14_per_cm2": {"Lu": 5.44, "Sc": 1.81}, "method": "Learned potentials made this structure. NEP89 quenched the two films, and PET-MAD relaxed them, and then, with every mass set to 25 u, melted the middle of the stack at 5000 K, held it at 3200 K for 4.5 ps, cooled it to 1400 K in 9 ps and then to 100 K, and relaxed it. r²SCAN at 500 eV (PAW, Γ point, dipole correction) then relaxed it for up to 12 steps, towards 0.12 eV/Å. Atoms tagged 0 stayed where the potentials put them, and those tagged 2 moved as one body. The undoped stacks' and crystalline oxides' values were calculated beforehand in the DFT code, with the same PAW files. A threshold shift is the vacuum step of a blank, which is the same stack with a layer of HfO₂, less this stack's.", "check_against_measurements": "This method missed its check: for six elements, differences between mean shifts were 0.32 V off, where 0.25 was allowed and predicting no change gives 0.44. That supports a large change's direction, and not its size. The other quantities are unchecked. No measured shift was compared for Lu. Measured with Sc alone, in other stacks: −0.05 V for a whole film of its oxide, with fixed charge taken out (Adachi et al., ECS Transactions 11(4), 157, 2007).", "limits": "There is no silicon channel, gate metal or fixed charge, and the layer was put at the interface by hand. The potentials have no explicit long-range electrostatics. PET-MAD's energies favour large dipoles more than r²SCAN's do, so it probably exaggerates differences between layers. The slab's free faces can set its gap. The melt's height is fixed by an assumed volume for each oxide, which the added thickness mostly repeats.", "note": "This is one small glass. Its step scatters from glass to glass by 0.6 to 1.2 V, depending on the layer, so only the mean of many is a prediction. A state's shares are as the DFT code divides it among the atoms, and another division would give other shares.", "zero_of_the_shifts": "The blank only adds HfO₂ to HfO₂, which should shift nothing, yet its vacuum step lies 0.26 ± 0.05 V from that of the stack with no layer, for an unknown cause. So the zero of these shifts is unsure by about that much, and those from the blank were mostly more negative than the measured ones. This layer's mean shift is negative from the blank and positive from the stack with no layer, so the calculation doesn't show which way it moves a threshold.", "threshold_shift_of_all_cells_V": {"mean": -0.256, "standard_error": 0.078, "cells": 124, "mean_from_the_stack_with_no_layer": 0.012}, "r2SCAN": {"vacuum_step_hafnia_less_silica_eV": -2.049, "slab_gap_eV": 3.395, "highest_filled_state_shares": {"O": 0.94, "Si": 0.02, "Hf": 0.01, "Lu": 0.03, "Sc": 0.0}, "lowest_empty_state_shares": {"O": 0.49, "Si": 0.0, "Hf": 0.5, "Lu": 0.0, "Sc": 0.0}, "threshold_shift_V": 0.374, "largest_force_left_eV_per_angstrom": 0.118, "dopants": {"Lu": {"effective_coordination_number": 5.16, "oxygen_bond_angstrom": 2.211, "share_of_its_oxygens_on_Si": 0.46, "share_of_its_oxygens_on_Hf": 0.67}, "Sc": {"effective_coordination_number": 4.29, "oxygen_bond_angstrom": 2.041, "share_of_its_oxygens_on_Si": 0.43, "share_of_its_oxygens_on_Hf": 0.57}}, "Si_O_Si_bridges": 40, "oxygens_on_one_Si": 16, "O_O_bonds": 0}, "structure_from_the_learned_potentials": {"cell_angstrom": [10.5, 10.5, 29.0], "elements": "O O O Si O O O Si Si Si O O O O Si O O O O O O O O O O Si Si O O O Si Si O Si O O Si O O O Si Si Si O Si O O Si O O O O O O O O Si O Si O O Si Si O Si O Si Si O Si O O O Hf O O Hf O O Hf O O O Hf O O Hf Hf Hf O O Hf Hf O O O Hf Hf O O O O O O O Hf O Hf Hf Hf O O O O O O O Hf O O Hf O O Hf O Hf O O O Hf Hf O Hf O O O O O O O O Hf Hf O Lu Lu O O Sc O O O O Sc Lu O Lu O O O Lu O O Lu", "tags": "10011101101011011000001010011010111000100000101001110010001011000011011122122111111212222111221121222212211112121222111122112111111121211222212111111111111111111111", "positions_angstrom": [[6.583, 1.228, 11.919], [8.244, 7.063, 5.13], [1.873, 1.411, 6.949], [2.452, 4.335, 10.51], [7.984, 3.328, 12.921], [2.357, 5.896, 10.015], [1.326, 9.439, 7.218], [7.71, 6.644, 10.951], [10.364, 2.974, 9.52], [7.905, 9.722, 8.425], [10.318, 3.784, 13.465], [9.821, 8.393, 6.408], [4.672, 0.174, 10.53], [1.426, 3.399, 9.643], [4.308, 3.884, 6.338], [3.398, 1.075, 16.445], [8.786, 5.97, 12.025], [9.495, 9.501, 8.755], [7.973, 9.884, 5.214], [5.726, 4.216, 5.615], [7.394, 2.097, 5.482], [3.8, 10.243, 7.443], [1.312, 4.009, 17.191], [7.485, 3.846, 7.531], [7.547, 5.888, 9.478], [7.238, 3.66, 5.918], [0.405, 1.994, 6.698], [9.894, 2.43, 11.015], [8.403, 8.097, 10.944], [1.698, 5.361, 7.685], [5.415, 5.989, 12.972], [2.68, 9.256, 8.066], [4.017, 3.911, 10.408], [3.188, 10.217, 10.941], [9.578, 1.256, 13.293], [7.784, 0.582, 7.544], [1.443, 4.853, 6.154], [3.001, 4.612, 5.644], [9.247, 1.008, 16.008], [8.394, 4.509, 5.14], [8.338, 4.94, 8.389], [3.43, 1.327, 7.338], [1.965, 6.646, 8.624], [0.536, 7.417, 8.681], [6.12, 0.862, 10.421], [4.382, 4.26, 7.942], [9.427, 4.255, 9.343], [0.031, 8.687, 7.81], [7.431, 8.528, 7.386], [2.38, 9.759, 9.582], [2.41, 0.838, 11.794], [6.313, 6.198, 14.35], [0.649, 3.451, 6.061], [0.347, 5.81, 5.351], [7.044, 10.22, 9.705], [4.195, 2.248, 6.251], [9.213, 5.822, 5.666], [9.158, 5.789, 7.293], [10.026, 0.496, 14.636], [9.852, 1.128, 5.818], [2.154, 3.988, 12.061], [1.894, 0.547, 16.297], [8.248, 0.815, 5.99], [3.086, 7.684, 8.005], [8.273, 8.459, 5.971], [10.147, 2.132, 8.093], [2.729, 7.803, 12.792], [4.7, 3.165, 9.168], [3.798, 1.894, 8.81], [9.455, 2.716, 12.571], [2.055, 9.45, 16.413], [5.312, 4.367, 12.855], [9.228, 0.987, 21.595], [5.304, 9.824, 22.295], [9.954, 8.886, 17.138], [4.031, 2.681, 23.493], [5.504, 6.144, 21.983], [10.017, 9.402, 14.344], [9.536, 7.907, 21.087], [10.29, 7.623, 18.821], [6.231, 6.567, 11.682], [8.444, 6.721, 18.579], [2.677, 5.305, 19.099], [2.924, 7.707, 23.239], [8.06, 4.908, 16.047], [1.136, 4.357, 21.8], [5.398, 2.611, 21.953], [7.858, 0.944, 23.131], [0.466, 6.353, 21.783], [8.119, 1.508, 18.453], [4.399, 4.516, 17.085], [8.318, 4.877, 19.573], [2.684, 4.36, 23.102], [3.485, 9.662, 23.688], [8.968, 3.821, 21.277], [7.305, 6.729, 20.93], [0.066, 2.555, 22.06], [2.194, 0.913, 19.464], [6.103, 8.092, 22.784], [6.952, 5.932, 23.48], [3.89, 4.264, 21.457], [6.418, 4.33, 21.576], [6.072, 7.818, 17.442], [8.818, 9.465, 23.093], [1.23, 8.302, 22.33], [0.939, 3.98, 19.072], [6.672, 4.426, 18.399], [6.538, 0.678, 19.36], [0.778, 7.991, 15.539], [8.079, 7.566, 22.654], [2.114, 6.436, 15.229], [9.227, 2.614, 23.612], [5.816, 9.33, 20.268], [1.553, 2.69, 23.665], [1.654, 6.116, 23.544], [1.208, 0.698, 22.124], [3.185, 9.613, 19.092], [6.909, 7.955, 19.212], [1.128, 1.016, 14.914], [3.904, 6.646, 13.081], [10.315, 9.794, 21.531], [3.958, 7.734, 21.581], [0.282, 9.935, 19.577], [4.549, 4.189, 19.226], [6.242, 0.001, 23.87], [2.528, 5.524, 16.897], [0.677, 2.209, 20.081], [10.336, 5.618, 19.88], [1.4, 6.971, 12.253], [3.307, 7.421, 19.53], [6.066, 2.605, 13.268], [1.065, 0.983, 17.664], [7.99, 4.258, 22.978], [3.552, 7.301, 17.564], [6.521, 0.883, 21.566], [1.441, 7.424, 20.068], [6.261, 2.779, 15.332], [6.752, 2.697, 23.461], [9.382, 5.99, 22.99], [3.908, 0.885, 21.617], [4.109, 5.972, 23.502], [9.563, 0.151, 17.975], [2.783, 1.08, 23.263], [9.417, 3.779, 18.399], [8.481, 5.233, 14.019], [7.952, 2.977, 16.842], [2.109, 8.625, 14.024], [0.834, 6.797, 17.366], [2.446, 2.217, 13.188], [2.992, 2.663, 19.082], [6.055, 2.366, 9.643], [2.682, 3.732, 14.797], [10.093, 6.692, 14.333], [4.177, 2.79, 15.691], [6.248, 5.846, 16.558], [5.041, 6.204, 19.815], [9.92, 7.844, 12.45], [3.375, 8.81, 11.73], [8.139, 9.542, 19.064], [5.615, 0.279, 17.771], [1.427, 5.195, 13.666], [4.259, 1.856, 13.816], [5.517, 2.46, 19.844], [4.2, 9.382, 17.165]]}, "structure_after_r2SCAN": {"cell_angstrom": [10.5, 10.5, 29.0], "elements": "O O O Si O O O Si Si Si O O O O Si O O O O O O O O O O Si Si O O O Si Si O Si O O Si O O O Si Si Si O Si O O Si O O O O O O O O Si O Si O O Si Si O Si O Si Si O Si O O O Hf O O Hf O O Hf O O O Hf O O Hf Hf Hf O O Hf Hf O O O Hf Hf O O O O O O O Hf O Hf Hf Hf O O O O O O O Hf O O Hf O O Hf O Hf O O O Hf Hf O Hf O O O O O O O O Hf Hf O Lu Lu O O Sc O O O O Sc Lu O Lu O O O Lu O O Lu", "tags": "10011101101011011000001010011010111000100000101001110010001011000011011122122111111212222111221121222212211112121222111122112111111121211222212111111111111111111111", "positions_angstrom": [[6.601, 1.111, 11.884], [8.244, 7.063, 5.13], [1.873, 1.411, 6.949], [2.477, 4.303, 10.446], [7.985, 3.193, 12.856], [2.383, 5.872, 9.991], [1.326, 9.439, 7.218], [7.68, 6.61, 10.898], [10.364, 2.968, 9.492], [7.905, 9.722, 8.425], [10.367, 3.558, 13.369], [9.821, 8.393, 6.408], [4.618, 0.193, 10.544], [1.429, 3.387, 9.595], [4.308, 3.884, 6.338], [3.352, 0.807, 16.255], [8.747, 5.886, 11.934], [9.495, 9.501, 8.755], [7.973, 9.884, 5.214], [5.726, 4.216, 5.615], [7.394, 2.097, 5.482], [3.8, 10.243, 7.443], [1.207, 3.606, 16.987], [7.485, 3.846, 7.531], [7.496, 5.868, 9.434], [7.238, 3.66, 5.918], [0.405, 1.994, 6.698], [9.876, 2.327, 10.934], [8.389, 8.053, 10.885], [1.698, 5.361, 7.685], [5.432, 5.923, 12.909], [2.68, 9.256, 8.066], [4.046, 3.9, 10.385], [3.154, 10.169, 10.931], [9.528, 1.068, 13.177], [7.784, 0.582, 7.544], [1.443, 4.853, 6.154], [3.001, 4.612, 5.644], [9.19, 0.699, 15.864], [8.394, 4.509, 5.14], [8.338, 4.94, 8.389], [3.43, 1.327, 7.338], [1.965, 6.646, 8.624], [0.536, 7.417, 8.681], [6.092, 0.812, 10.391], [4.382, 4.26, 7.942], [9.435, 4.264, 9.35], [0.031, 8.687, 7.81], [7.431, 8.528, 7.386], [2.349, 9.751, 9.572], [2.293, 0.732, 11.776], [6.34, 6.072, 14.289], [0.649, 3.451, 6.061], [0.347, 5.81, 5.351], [6.981, 10.157, 9.67], [4.195, 2.248, 6.251], [9.213, 5.822, 5.666], [9.158, 5.789, 7.293], [9.994, 0.272, 14.492], [9.852, 1.128, 5.818], [2.172, 3.904, 11.983], [1.851, 0.282, 16.164], [8.248, 0.815, 5.99], [3.086, 7.684, 8.005], [8.273, 8.459, 5.971], [10.147, 2.132, 8.093], [2.743, 7.712, 12.718], [4.723, 3.151, 9.149], [3.798, 1.894, 8.81], [9.434, 2.546, 12.488], [1.994, 9.183, 16.317], [5.351, 4.308, 12.759], [9.138, 0.517, 21.38], [5.215, 9.353, 22.081], [9.886, 8.528, 16.966], [3.941, 2.211, 23.279], [5.414, 5.674, 21.769], [9.994, 9.187, 14.185], [9.447, 7.447, 20.866], [10.219, 7.18, 18.602], [6.214, 6.567, 11.638], [8.368, 6.281, 18.356], [2.6, 4.874, 18.866], [2.834, 7.236, 23.025], [8.034, 4.555, 15.888], [1.046, 3.887, 21.586], [5.308, 2.141, 21.738], [7.768, 0.474, 22.917], [0.377, 5.883, 21.568], [8.02, 1.095, 18.251], [4.356, 4.142, 16.93], [8.257, 4.435, 19.369], [2.594, 3.89, 22.888], [3.395, 9.191, 23.474], [8.882, 3.362, 21.07], [7.23, 6.253, 20.718], [-0.024, 2.085, 21.846], [2.122, 0.467, 19.335], [6.014, 7.622, 22.57], [6.863, 5.461, 23.266], [3.801, 3.794, 21.243], [6.329, 3.859, 21.362], [5.998, 7.44, 17.297], [8.728, 8.995, 22.879], [1.14, 7.832, 22.116], [0.891, 3.53, 18.862], [6.622, 3.971, 18.214], [6.459, 0.24, 19.14], [0.759, 7.749, 15.425], [7.989, 7.096, 22.44], [2.11, 6.258, 15.083], [9.137, 2.144, 23.398], [5.737, 8.872, 20.066], [1.463, 2.22, 23.451], [1.565, 5.645, 23.33], [1.118, 0.228, 21.91], [3.122, 9.198, 18.908], [6.869, 7.541, 19.035], [1.078, 0.787, 14.797], [3.935, 6.588, 13.026], [10.226, 9.324, 21.317], [3.868, 7.264, 21.367], [0.239, 9.527, 19.39], [4.464, 3.745, 19.033], [6.152, -0.469, 23.656], [2.455, 5.091, 16.626], [0.57, 1.759, 19.888], [10.267, 5.169, 19.672], [1.424, 6.881, 12.156], [3.226, 6.963, 19.304], [6.026, 2.515, 13.154], [0.998, 0.658, 17.524], [7.9, 3.787, 22.764], [3.477, 6.886, 17.349], [6.432, 0.412, 21.352], [1.358, 6.991, 19.847], [6.201, 2.512, 15.194], [6.662, 2.226, 23.247], [9.293, 5.52, 22.776], [3.818, 0.414, 21.403], [4.019, 5.502, 23.288], [9.511, -0.22, 17.827], [2.694, 0.61, 23.049], [9.354, 3.33, 18.211], [8.468, 5.091, 13.92], [7.939, 2.59, 16.642], [2.106, 8.502, 13.953], [0.762, 6.402, 17.153], [2.31, 2.143, 13.105], [2.885, 2.241, 18.923], [6.062, 2.331, 9.642], [2.649, 3.664, 14.78], [10.098, 6.495, 14.181], [4.141, 2.518, 15.547], [6.215, 5.462, 16.446], [4.959, 5.743, 19.611], [9.922, 7.764, 12.345], [3.385, 8.751, 11.681], [8.087, 9.133, 18.897], [5.556, -0.152, 17.545], [1.364, 5.105, 13.512], [4.17, 1.824, 13.616], [5.42, 1.993, 19.633], [4.135, 8.949, 16.964]]}, "run_times": ["melt and quench of 2 cells with the learned potential PET-MAD, 64 runs (164 atoms): 2,024 to 5,140 s each on 4 vCPUs (AMD EPYC, Intel Xeon).", "r²SCAN relaxation, 128 runs (164 atoms): 130 to 1,020 s each on 16 vCPUs (AMD EPYC, Intel Xeon).", "HSE06 single point, 4 runs (164 atoms): 425 to 596 s each on 16 vCPUs (AMD EPYC)."]}